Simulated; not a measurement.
{"property": "core-level binding energies and their shifts (XPS)", "surface": "Ru(0001), with a quarter layer of O in hcp hollows (2×2)", "species": "SiH2(NEt2)2 (bis(diethylamino)silane), adsorbed whole. Its Si is bonded to 2 Ru of the surface; 2 of its H are each bonded to 1 Ru of the surface; 1 of its N is bonded to 1 Ru of the surface. Within the slab 1 Ru–O bond opened and 1 Ru–O bond formed.", "structure_from": "r²SCAN+rVV10 in our DFT code relaxed it, after a search with a learned potential. It's the lowest structure found in which the adsorbate stays whole, but the search also met a lower product of a reaction. In that functional it lies at -2.54 eV from the clean slab and the free adsorbate.", "series": ["Core levels after adsorption of the disubstituted silanes, SiH2X2, on Ru(0001), with a quarter layer of O in hcp hollows (2×2), changing the group X", "Core levels after adsorption of SiH2(NEt2)2 on metals with adsorbed O, changing the metal, with its usual cover of O", "Core levels after adsorption of SiH2(NEt2)2 on the metals, nitrides and oxides that meet in selective deposition, changing the surface", "Core levels after adsorption of SiH2(NEt2)2 on Ru(0001), changing how the surface is ended"], "slab": "The slab was cut from the bulk crystal, with 4 atomic layers. The lowest 2 are held at the bulk's places. Its pattern was then repeated in a wider cell. Here its cell has 112 Ru, 7 O, Si, 22 H, 8 C and 2 N in all, on 1.76 nm², which makes 0.57 of the added species per nm².", "definition": "A binding energy is the energy that takes one electron out of that atom's core shell, with the other electrons relaxed and the nuclei held, as in the main line of an X-ray photoelectron spectrum (XPS). It counts from the Fermi level. For a shift from a gas, the clean face's work function is added. A shift is this line less the other, so that a positive one is a higher binding energy. Its initial-state part is the change in the depth of the shell's Kohn–Sham level without a hole, and its final-state part is the rest, which is negative where the hole is better screened. Satellites, multiplets and vibrations are left out.", "method": "Plane-wave PAW DFT in VASP 6.6.1, in r²SCAN, RPBE and PBEsol, all on that one structure, with a cutoff of 450 eV, real-space projectors, Gaussian smearing of 0.15 eV, a shifted 3×3 mesh, and the Coulomb kernel cut off across the vacuum. The PAW files are Ru, O, Si_GW, H, C and N_GW. Each energy is the difference of two self-consistent total energies, with and without the hole (ΔSCF). The hole is spherical and has no spin, and the rest of the core is frozen. The runs have no spin. The electron goes to the Fermi level. Our own classical correction, for a charge and its mirror image with the calculated dipole, takes out the repulsion of the hole's periodic images. Charges are Bader's, from critic2, and count the hole's own. They're only a rough guide to a shift, since a hole makes its atom's basin swell, and the border between two atoms of one element moves easily. So a species' gain of Bader electrons overstates what the hole draws from the slab, most of all where its atom is bonded to the surface. A bond here is a distance within about 0.4 Å of the sum of two covalent radii. For H that is 0.3 Å, but one of the species' that bridges to the surface stays bonded until it's about a fifth further off than in the free molecule.", "scale": "The calculation gives only differences, so each functional is made to match one measured line of each element, which no shift depends on: Si 2p3/2 at 107.1 eV in SiH4 gas (our estimate from the 107.3 eV that Ozaki et al., 2016 give for Si 2p, which we take for the doublet's centre); N 1s at 405.52 eV in NH3 gas (as given by Jana and Herbert, 2023); C 1s at 290.84 eV in CH4 gas (as given by Wang and Chong, 2025); Ru 3d5/2 at 280 eV from the Fermi level in ruthenium (as given by the X-Ray Data Booklet).", "known_errors": "Our lab check was on faces of metals, clean and with atoms or small molecules. r²SCAN missed 19 measured shifts of the substrate's own top atoms by 0.07 eV on average, or 20% of their mean size (RPBE by 0.06 eV and PBEsol by 0.06 eV), and by 0.1 at most, and had the right sign in 15 of the 15 of 0.2 eV or more. It missed 34 binding energies by 0.20 eV on average, or 0.05% (RPBE by 0.26 eV and PBEsol by 0.27 eV), and by 0.7 at most. In a change of those from one species or surface to another it missed by 0.29 eV, or 23% of the changes' mean size. That met our own marks. It had no case like this one, with such a species on this sort of substrate, so these values' errors may be larger. On the molecules by which we chose the PAW files, r²SCAN's shifts differed on average from those of all-electron PySCF, whose whole core relaxes, by 0.18 eV for Si (7%; 6 molecules; 0.11 eV in the final-state part alone), 0.04 eV for N (1%; 8 molecules; 0.02 eV in the final-state part alone), 0.05 eV for C (1%; 10 molecules; 0.03 eV in the final-state part alone) and 0.34 eV for Ru (5%; 3 molecules; 0.07 eV in the final-state part alone). In tests on Al, Cu or Ru, a line moved by 0.02 eV on average and 0.07 at most with the holes twice as far apart, at the same coverage (6 holes, in PBEsol); by 0.01 eV on average and 0.02 at most with a finer k-mesh (6 holes, in PBEsol); by 0.04 eV on average and 0.14 at most with a cutoff of 600 eV and exact projectors (6 holes, in r²SCAN). At the top of a tall species the holes' distance moved one by 0.11 eV. No thicker slab of a metal was tested. No shift of a surface species from a free molecule was checked against measurements, and such a one also has the error of the face's vacuum level. The lines are for this coverage, and include the field of the species in the other cells. In three PBEsol tests outside metals, a quarter of the coverage moved a line by 0.14 to 0.37 eV, or 14 to 27% of the species' change to the vacuum level. A line also depends on its structure: bonds 0.02 Å shorter moved one molecule's Hf 4f by 0.22 eV.", "doubts_on_the_structure": ["It counts as whole, but has 1 Si–H bond stretched by over 18%, and so has gone part of the way to a reaction."], "substrate": {"about": "Its own lines are of a hole in a supercell of 96 atoms of the bulk crystal, at the slab's calculated lattice. The scales' crystals have lattices of their own, so even a pure metal's line can differ a little from the one that sets its scale.", "binding_energy_eV": {"Ru 3d5/2": {"r²SCAN": 279.99, "RPBE": 280.0, "PBEsol": 279.99}}, "clean_face's_work_function_eV": {"r²SCAN": 5.21, "RPBE": 5.02, "PBEsol": 5.3}, "work_function_with_the_species_in_r²SCAN_eV": 4.13}, "lines": [{"line": "Si 2p3/2", "atom": "Si1", "which_is": "Si in SiH2(NEt2)2, bonded to 2 H and 2 N, and to 2 Ru of the surface", "atoms_like_it_with_itself": 1, "bond_lengths_ang": {"H": [1.69, 1.77], "N": [1.71, 1.8], "surface Ru": [2.31, 2.42]}, "height_over_the_clean_face's_outermost_heavy_atom_ang": 0.8, "binding_energy_eV": {"r²SCAN": 100.6, "RPBE": 100.6, "PBEsol": 100.58}, "shifts": [{"from": "free SiH2(NEt2)2's Si bonded to 2 H and 2 N", "eV": {"r²SCAN": -0.31, "RPBE": -0.4, "PBEsol": -0.18}, "initial-state_part_in_r²SCAN_eV": 2.41, "final-state_part_in_r²SCAN_eV": -2.72}], "in_r²SCAN": {"bader_charge_without_and_with_the_hole_e": [2.47, 1.62], "species'_gain_of_bader_electrons_with_the_hole": 1.11, "correction_for_the_hole's_images_already_included_eV": -0.01}}, {"line": "N 1s", "atom": "N2", "which_is": "N in SiH2(NEt2)2, bonded to 2 C and Si, and to Ru of the surface", "atoms_like_it_with_itself": 1, "bond_lengths_ang": {"C": [1.48, 1.49], "Si": [1.8], "surface Ru": [2.42]}, "height_over_the_clean_face's_outermost_heavy_atom_ang": 1.3, "binding_energy_eV": {"r²SCAN": 398.52, "RPBE": 398.58, "PBEsol": 398.71}, "shifts": [{"from": "free SiH2(NEt2)2's N bonded to 2 C and Si", "eV": {"r²SCAN": 0.18, "RPBE": 0.1, "PBEsol": 0.3}, "initial-state_part_in_r²SCAN_eV": 2.84, "final-state_part_in_r²SCAN_eV": -2.66}], "in_r²SCAN": {"bader_charge_without_and_with_the_hole_e": [-1.38, -1.29], "species'_gain_of_bader_electrons_with_the_hole": 0.65, "correction_for_the_hole's_images_already_included_eV": -0.02}}, {"line": "C 1s", "atom": "C3", "which_is": "C in SiH2(NEt2)2, bonded to 2 H, N and C", "atoms_like_it_with_itself": 2, "bond_lengths_ang": {"H": [1.09, 1.1], "N": [1.47], "C": [1.52]}, "height_over_the_clean_face's_outermost_heavy_atom_ang": 2.5, "binding_energy_eV": {"r²SCAN": 285.46, "RPBE": 285.49, "PBEsol": 285.44}, "shifts": [{"from": "free SiH2(NEt2)2's C bonded to 2 H, N and C", "eV": {"r²SCAN": -0.49, "RPBE": -0.57, "PBEsol": -0.45}, "initial-state_part_in_r²SCAN_eV": 1.23, "final-state_part_in_r²SCAN_eV": -1.72}], "in_r²SCAN": {"bader_charge_without_and_with_the_hole_e": [0.38, -0.74], "species'_gain_of_bader_electrons_with_the_hole": 0.46, "range_of_the_like_atoms'_initial-state_shifts_from_this_one_eV": [0.0, 0.09], "correction_for_the_hole's_images_already_included_eV": -0.08}}, {"line": "C 1s", "atom": "C4", "which_is": "C in SiH2(NEt2)2, bonded to 2 H, N and C", "atoms_like_it_with_itself": 2, "bond_lengths_ang": {"H": [1.09, 1.1], "N": [1.49], "C": [1.52]}, "height_over_the_clean_face's_outermost_heavy_atom_ang": 2.3, "binding_energy_eV": {"r²SCAN": 285.8, "RPBE": 285.81, "PBEsol": 285.79}, "shifts": [{"from": "free SiH2(NEt2)2's C bonded to 2 H, N and C", "eV": {"r²SCAN": -0.14, "RPBE": -0.25, "PBEsol": -0.09}, "initial-state_part_in_r²SCAN_eV": 1.78, "final-state_part_in_r²SCAN_eV": -1.92}], "in_r²SCAN": {"bader_charge_without_and_with_the_hole_e": [0.3, -0.76], "species'_gain_of_bader_electrons_with_the_hole": 0.52, "range_of_the_like_atoms'_initial-state_shifts_from_this_one_eV": [0.0, 0.18], "correction_for_the_hole's_images_already_included_eV": -0.05}}, {"line": "N 1s", "atom": "N5", "which_is": "N in SiH2(NEt2)2, bonded to 2 C and Si", "atoms_like_it_with_itself": 1, "bond_lengths_ang": {"C": [1.47, 1.47], "Si": [1.71]}, "height_over_the_clean_face's_outermost_heavy_atom_ang": 2.0, "binding_energy_eV": {"r²SCAN": 398.1, "RPBE": 398.14, "PBEsol": 398.23}, "shifts": [{"from": "free SiH2(NEt2)2's N bonded to 2 C and Si", "eV": {"r²SCAN": -0.21, "RPBE": -0.31, "PBEsol": -0.16}, "initial-state_part_in_r²SCAN_eV": 1.92, "final-state_part_in_r²SCAN_eV": -2.13}], "in_r²SCAN": {"bader_charge_without_and_with_the_hole_e": [-1.56, -1.35], "species'_gain_of_bader_electrons_with_the_hole": 0.58, "correction_for_the_hole's_images_already_included_eV": -0.05}}, {"line": "C 1s", "atom": "C6", "which_is": "C in SiH2(NEt2)2, bonded to 3 H and C", "atoms_like_it_with_itself": 2, "bond_lengths_ang": {"H": [1.09, 1.09, 1.09], "C": [1.52]}, "height_over_the_clean_face's_outermost_heavy_atom_ang": 2.6, "binding_energy_eV": {"r²SCAN": 284.44, "RPBE": 284.5, "PBEsol": 284.4}, "shifts": [{"from": "free SiH2(NEt2)2's C bonded to 3 H and C", "eV": {"r²SCAN": -0.54, "RPBE": -0.62, "PBEsol": -0.51}, "initial-state_part_in_r²SCAN_eV": 1.12, "final-state_part_in_r²SCAN_eV": -1.66}], "in_r²SCAN": {"bader_charge_without_and_with_the_hole_e": [-0.06, -1.11], "species'_gain_of_bader_electrons_with_the_hole": 0.39, "range_of_the_like_atoms'_initial-state_shifts_from_this_one_eV": [0.0, 0.18], "correction_for_the_hole's_images_already_included_eV": -0.09}}, {"line": "C 1s", "atom": "C7", "which_is": "C in SiH2(NEt2)2, bonded to 3 H and C", "atoms_like_it_with_itself": 2, "bond_lengths_ang": {"H": [1.09, 1.09, 1.09], "C": [1.52]}, "height_over_the_clean_face's_outermost_heavy_atom_ang": 2.9, "binding_energy_eV": {"r²SCAN": 285.05, "RPBE": 285.09, "PBEsol": 285.02}, "shifts": [{"from": "free SiH2(NEt2)2's C bonded to 3 H and C", "eV": {"r²SCAN": 0.04, "RPBE": -0.06, "PBEsol": 0.08}, "initial-state_part_in_r²SCAN_eV": 1.66, "final-state_part_in_r²SCAN_eV": -1.62}], "in_r²SCAN": {"bader_charge_without_and_with_the_hole_e": [0.02, -1.09], "species'_gain_of_bader_electrons_with_the_hole": 0.47, "range_of_the_like_atoms'_initial-state_shifts_from_this_one_eV": [0.0, 0.14], "correction_for_the_hole's_images_already_included_eV": -0.09}}, {"line": "Ru 3d5/2", "atom": "Ru8", "which_is": "surface Ru bonded to H and 9 Ru, and to Si of the species", "atoms_like_it_with_itself": 1, "bond_lengths_ang": {"H": [1.67], "Ru": "2.59 to 2.76", "species Si": [2.31]}, "height_over_the_clean_face's_outermost_heavy_atom_ang": -1.2, "binding_energy_eV": {"r²SCAN": 279.8, "RPBE": 279.8, "PBEsol": 279.78}, "shifts": [{"from": "the substrate's own line", "eV": {"r²SCAN": -0.2, "RPBE": -0.19, "PBEsol": -0.22}, "initial-state_part_in_r²SCAN_eV": -0.34, "final-state_part_in_r²SCAN_eV": 0.14}], "in_r²SCAN": {"bader_charge_without_and_with_the_hole_e": [-0.24, -0.51], "correction_for_the_hole's_images_already_included_eV": 0.0}}, {"line": "Ru 3d5/2", "atom": "Ru9", "which_is": "surface Ru bonded to H, O and 9 Ru, and to Si of the species", "atoms_like_it_with_itself": 1, "bond_lengths_ang": {"H": [1.65], "O": [2.07], "Ru": "2.66 to 2.82", "species Si": [2.42]}, "height_over_the_clean_face's_outermost_heavy_atom_ang": -1.0, "binding_energy_eV": {"r²SCAN": 280.18, "RPBE": 280.16, "PBEsol": 280.14}, "shifts": [{"from": "the substrate's own line", "eV": {"r²SCAN": 0.18, "RPBE": 0.16, "PBEsol": 0.14}, "initial-state_part_in_r²SCAN_eV": 0.11, "final-state_part_in_r²SCAN_eV": 0.07}], "in_r²SCAN": {"bader_charge_without_and_with_the_hole_e": [0.12, -0.18], "correction_for_the_hole's_images_already_included_eV": 0.0}}, {"line": "Ru 3d5/2", "atom": "Ru10", "which_is": "surface Ru bonded to O and 9 Ru, and to N of the species", "atoms_like_it_with_itself": 1, "bond_lengths_ang": {"O": [2.02], "Ru": "2.68 to 2.86", "species N": [2.42]}, "height_over_the_clean_face's_outermost_heavy_atom_ang": -1.0, "binding_energy_eV": {"r²SCAN": 280.15, "RPBE": 280.14, "PBEsol": 280.16}, "shifts": [{"from": "the substrate's own line", "eV": {"r²SCAN": 0.16, "RPBE": 0.14, "PBEsol": 0.17}, "initial-state_part_in_r²SCAN_eV": 0.22, "final-state_part_in_r²SCAN_eV": -0.06}], "in_r²SCAN": {"bader_charge_without_and_with_the_hole_e": [0.33, 0.02], "correction_for_the_hole's_images_already_included_eV": 0.0}}], "agreement_of_the_functionals": {"shifts_whose_sign_they_agree_on": 7, "shifts_whose_sign_they_disagree_on": 0, "other_shifts_within_0.1_eV_of_zero_in_one_or_more": 3, "their_mean_span": "0.12 eV, or 49% of the shifts' mean size"}, "clean_face's_top_atoms'_binding_energies_in_r²SCAN_eV": ["Ru bonded to O and 9 Ru, 1.1 Å deep: 280.10", "Ru bonded to 9 Ru, 1.2 Å deep: 279.49", "Ru bonded to 12 Ru, 3.2 Å deep: 280.20"], "structure": {"about": "In Å, with z along the outward normal. The atoms with lines are numbered, and the rest of the species and the slab's nearest atoms follow.", "cell_ang": [[14.271, 0.0, 0.0], [-7.136, 12.359, 0.0], [0.0, 0.0, 23.0]], "atoms": ["Si1 0.00 0.00 0.00", "N2 1.27 1.18 0.51", "C3 -0.51 -2.22 1.63", "C4 0.96 2.27 1.48", "N5 -0.88 -0.87 1.18", "C6 -3.30 -1.14 1.76", "C7 2.72 -0.19 2.08", "Ru8 0.83 -0.81 -1.99", "Ru9 -1.24 1.00 -1.82", "Ru10 1.32 1.81 -1.82", "H 1.19 -1.24 -0.41", "H -0.90 1.40 -0.26", "C -0.28 -2.32 3.13", "C -2.05 -0.27 1.84", "H 0.46 -1.59 3.48", "H -1.20 -2.16 3.70", "H 0.09 -3.32 3.38", "H 0.39 -2.53 1.09", "H -1.29 -2.92 1.33", "H -1.82 -0.05 2.89", "H -2.26 0.68 1.36", "H -3.20 -2.07 2.31", "H -3.52 -1.38 0.72", "H -4.15 -0.59 2.17", "C 2.62 0.65 0.83", "C -0.21 3.19 1.19", "H 2.12 -1.10 1.99", "H 2.41 0.35 2.97", "H 3.76 -0.49 2.22", "H 3.31 1.50 0.85", "H 2.95 -0.01 -0.01", "H 0.80 1.81 2.46", "H 1.86 2.88 1.54", "H -0.09 3.69 0.21", "H -1.19 2.71 1.22", "H -0.21 3.99 1.93", "O 2.45 3.16 -0.83", "O -3.01 1.30 -0.80", "Ru 3.35 0.04 -2.05", "Ru -0.72 3.64 -2.02", "O 1.83 -3.75 -0.61", "Ru 1.81 0.41 -4.06", "Ru 1.33 -2.28 -4.11", "Ru -0.74 -0.49 -4.08", "Ru -0.20 2.11 -4.01", "Ru 2.88 -2.62 -1.96", "Ru -1.71 -1.71 -2.03", "Ru 0.30 -3.51 -1.96", "Ru 2.33 3.02 -4.08", "Ru -2.77 1.27 -4.10", "Ru -3.34 2.85 -1.97", "Ru -3.87 0.01 -1.98", "Ru 3.99 2.73 -1.98", "Ru 1.81 4.62 -1.98", "Ru -4.31 -2.48 -1.96", "O -3.75 -4.03 -0.83", "Ru -0.11 6.26 -1.96", "O -1.72 6.55 -0.81", "Ru 5.31 -1.78 -1.95", "O 6.39 -0.52 -0.83"]}, "run_times": ["the ground state of a slab in VASP, in PBEsol and then RPBE and then r²SCAN (152 atoms): 6,289 s on 16 vCPUs (Intel Xeon).", "a core hole of a slab in VASP, in PBEsol and then RPBE and then r²SCAN, 10 runs (152 atoms): 5,490 to 10,354 s each on 16 vCPUs (AMD EPYC, Intel Xeon)."]}